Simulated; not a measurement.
{"formula": "BaAg2PdF6", "space_group": "C2/m", "property": "point defect", "of": {"defect": "interstitial F"}, "method": {"name": "HSE06 supercell at one k-point, with the atoms held where r²SCAN left them after a search in PBEsol, and corrected for its size", "program": "VASP 6.6.1, with our DFT code for the band gap and the permittivities, and pydefect 0.10.1 for the correction", "known_error": "This sort of defect wasn't checked systematically, but donors' levels deeper than 0.1 eV were 0.3 eV from measured ones on average, and anion vacancies' 0.5 eV; it binds localised holes less deeply than our study in r²SCAN, by up to 2 eV in the widest gaps."}, "notes": ["Charges from +1 to −1 were calculated, in a supercell of 60 atoms whose images lie 9.9 Å apart. There, at one mean-value k-point, away from Γ, VASP relaxed nine defect structures with PBEsol, and then, with r²SCAN, the best at each charge that the defect held. A relaxation stops, often at its first step in the second functional, once it is predicted to gain under 4 meV more in the first or 8 meV in the second, and that gain is counted. One that runs out of steps may have up to 50 meV left. The size correction (after Kumagai and Oba) uses a static permittivity of 6.7 to 9.4 by axis.", "Only its likeliest places were calculated, so a lower one may have been missed. Only the nearest neighbours are listed, so longer bonds may be left out.", "In such a compound of Pd, HSE06's gap may be too wide as well as too narrow, and the levels' depths err with it.", "The remaining notes are on the crystal's structure and ground state.", "r²SCAN puts Cu's and Ag's filled d levels too high, so such a compound's gap is typically 1 to 2 eV too narrow, and can close."], "caution": "Some of these results are doubtful; see the notes after them.", "structure": {"cell": {"a": 9.145, "b": 5.772, "c": 6.689, "beta": 114.13}, "sites": [["Ag", "4i", 0.213, 0, 0.6998], ["Ba", "2a", 0, 0, 0], ["Pd", "2d", 0, 0.5, 0.5], ["F", "4e", 0.25, 0.25, 0], ["F", "8j", 0.0815, 0.2552, 0.3659]], "relaxed_in": "r²SCAN", "starting_structure": "a calculated one from the Alexandria database"}, "values": {"host_band_gap_eV": 3.29, "stable_charges": [0, -1], "further_charges_may_be_stable": true, "transition_levels": [{"charges": "0/-1", "above_valence_band_eV": null, "below_conduction_band_eV": null}]}, "ground_state": {"method": "r²SCAN", "program": "our DFT code", "energy_above_hull_meV_per_atom": 66, "magnetic_order": "none"}, "notes_on_the_results": {"notes": ["VASP then ran HSE06 on two of the defect's structures and on the perfect cell, with the atoms held. Those are the states that were stable in r²SCAN or might become so, and the hybrid hasn't tested any other charge. The valence-band top is the perfect cell's highest level, moved by r²SCAN's step from its k-point to the true top, and the gap of 3.3 eV is HSE06's by our DFT code.", "As the Fermi level rises through the gap, the defect's charge goes from 0 to −1. (0/−1) isn't settled: at a charge of 0, not every starting structure settled in the search for a distortion that traps its hole. It isn't known whether the defect can turn positive.", "Counting from the valence-band top, the study from r²SCAN's energies, in the same gap, has (0/−1) at 1.33 eV. That study's energy at a charge of 0 isn't plain r²SCAN's, whose self-interaction tends to spread a carrier. The trapped hole's energy is taken from its orbital, as calculated in the same structure without that carrier.", "At a charge of −1, it has 2 Ag at 2.41 Å, 2 Ba at 2.63 Å and 8 F at 2.84 to 2.93 Å.", "With self-interaction taken out, the study in r²SCAN traps a hole 1.33 eV from the valence-band top, at a charge of 0. Methods can differ by half an eV or more on such a carrier, even on one structure.", "These further numbers aren't settled. A state at a charge of 0 isn't counted, since a carrier is bound less than in r²SCAN with its self-interaction taken out. If it is counted, then by HSE06's own states, at 0 and −1, (0/−1) lies 0.51 eV above the valence-band top.", "No starting structure put a second hole into the first one's distortion, so a state with two may lie lower than any here, which would deepen its level or add one."]}, "run_times": {"this_property": ["Our DFT code, r²SCAN single point (10 atoms, 60 k-points): 12 s on 4 vCPUs (Intel Xeon).", "Our DFT code, HSE06 single point with band energies (10 atoms, 60 k-points, bands at 3 k-points): 2.1 min on 16 vCPUs (Intel Xeon).", "Our DFT code, r²SCAN single point with band energies (10 atoms, 144 k-points, bands at 4 k-points): 13 s on 4 vCPUs (Intel Xeon).", "Our DFT code, r²SCAN DFPT Γ-point phonons, permittivity and Born charges with their ground state (10 atoms, 96 k-points, further k-points of its own for the field's response): 77 s on 16 vCPUs (Intel Xeon).", "pydefect, finite-size charge corrections, 21 runs: 1 to 3 s each on 4 vCPUs, summing to 44 s.", "Its runs, timed or not, include those on the perfect crystal, and the semilocal search for the defect's structures."]}}